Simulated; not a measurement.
{"what": "The passage of one Ga atom through monolayer 1H-MoS₂ with two S vacancies, one in each face and as close as they can be.", "series": ["Metals through monolayer 1H-MoS₂ with two S vacancies, one in each face and as close as they can be (the metal changes)", "Ga through openings in monolayer 1H-MoS₂ (the opening changes)", "Ga through sheets with two chalcogen vacancies, one in each face and as close as they can be (the sheet changes)"], "method": "Plane-wave PAW DFT in our DFT code, with a smooth cutoff about 450 eV, Gaussian smearing of 0.01 eV, a dipole correction and a search for lower electronic states at each minimum and top. Structures, and every value that names no other method, are from r²SCAN+rVV10 on Γ alone, at its own lattice constant. The values of HSE06+rVV10, rev-vdW-DF2, RPBE are single points at those structures, and not their own minima or saddles. HSE06's rVV10 has our DFT code's own fitted damping. RPBE has no dispersion. Each value under energies includes the change that r²SCAN+rVV10 gave on a Γ-centred 3×3 k-mesh. The periodic cell is neutral, with one guest, and the sheet free-standing, with no substrate, metal film or field. Energies are static, with no zero-point or thermal terms, and with collinear spin and no spin–orbit coupling.", "search": "The learned potential PET-MAD-S 1.6 proposed the structures: it dropped the atom on up to ten spots of each face (or of one, where they're alike) and put it at 16 random places in the sheet, all within 2.4 Å of the defect's middle, and relaxed 13 ways through, of which 3 had their minima relaxed in DFT. The minima and tops given here were then relaxed in r²SCAN+rVV10, with every atom free and the cell fixed, the tops by a climbing elastic band. The atom was also dropped into the widest channel in r²SCAN+rVV10 itself. The path is the lowest over all those hops, which may be joined through copies by symmetry. Hops that looked far lower than the highest weren't climbed. No path was tried on which the atom stays behind in place of one of the sheet's, so a lower route may exist.", "lab_check": "The barriers are unchecked, as we found no measured one for a metal's passage through a known opening. Against related measurements, mostly on supported sheets or bulk crystals, r²SCAN+rVV10 missed two of our marks. Taking a top under the free atom's energy plus 0.3 eV as passable, it gave 4 of 5 reported outcomes (3 of them inferred with DFT's help), but not the only one that was blocked, Au at bilayer silica. For K on graphene it gave a binding 46% (0.46 eV) stronger, and a height just over 7% lower, than those on graphite, against marks of 25% and 7%. It met our marks on 6 bond lengths in graphene's holes (1.2% off on average; 4 are EXAFS fits of N-doped carbon powders) and on adatoms' sites and magnetism (5 of 6 right, but not Co's site).", "known_errors": "The search can miss a lower path or minimum. A second one, with other random starts and twice the effort, moved 5 of 58 random cases' barriers by over 0.1 eV: one down by 0.4 eV (53%), and four up by 8 to 14%. Another learned potential led DFT to a barrier over 0.1 eV lower in 2 of 27 (by 4 to 5%), and to such a deeper minimum in 1 of 28 (by 7% of its binding). Cells about twice as large moved 10 barriers by 0.05 eV on average (1.5% of their mean, but 45% of the smallest), and their binding energies by up to 7%, though the cases that depend most on the k-mesh weren't among them. In 4 cases VASP, on the same structures, differed by up to 0.02 eV in the barrier (at most 8%) and up to 0.13 eV in the binding energy (29% of that one).", "definitions": "A minimum counts if the guest has pulled none of the sheet's atoms from its place and lies within 3.2 Å of the defect's axis, or else only where no other was found. A landing is the lowest such one that an atom dropped from that side relaxed into, which can lie within the sheet, or at which the proposed paths stopped at over 2.1 Å from the middle on that side, if the way from there has the same top. A barrier is the path's top over that landing, so it leaves out the energy to get away again afterwards. The binding energy is the free atom's and the empty sheet's, less that of the deepest minimum that counts, which needn't lie on the path. A height is over the sheet's middle plane, as that lies about the atom. The solid metal is α-Ga.", "empty_sheet": {"cell": "Mo27S52", "unstrained_lattice_constant_A": 3.172, "faces_are_alike": true, "widest_straight_channel_radius_to_the_nuclei_A": 1.73, "cell_moment_muB": {"r²SCAN+rVV10": 0.0, "HSE06+rVV10": 0.0, "rev-vdW-DF2": 0.0, "RPBE": 0.0}, "highest_filled_and_lowest_empty_level_from_the_upper_vacuum_eV": {"r²SCAN+rVV10": [-6.07, -4.88], "HSE06+rVV10": [-6.38, -4.7]}, "about": "This is the lowest form that was found from starts near the plain cut. One whose atoms have hopped to other sites could be lower.", "largest_move_as_the_opening_relaxed_A": 0.18}, "free_atom_moment_muB": {"r²SCAN+rVV10": 1.0, "HSE06+rVV10": 1.0, "rev-vdW-DF2": 1.0, "RPBE": 1.0}, "energies": {"barrier_from_above_eV": {"r²SCAN+rVV10": 2.93, "HSE06+rVV10": 2.71, "rev-vdW-DF2": 3.13, "RPBE": 3.32}, "binding_energy_eV": {"r²SCAN+rVV10": 2.47, "HSE06+rVV10": 2.69, "rev-vdW-DF2": 2.37, "RPBE": 1.78}, "top_over_the_free_atom_eV": {"r²SCAN+rVV10": 0.47, "HSE06+rVV10": 0.01, "rev-vdW-DF2": 0.76, "RPBE": 1.53}, "deepest_minimum_over_the_solid_metal_eV": {"r²SCAN+rVV10": 0.57}, "top_over_the_solid_metal_eV": {"r²SCAN+rVV10": 3.5}, "deepest_minimum_over_an_adatom_on_the_perfect_sheet_eV": {"r²SCAN+rVV10": -1.05, "HSE06+rVV10": -1.19, "rev-vdW-DF2": -1.06, "RPBE": -1.03}, "top_over_an_adatom_on_the_perfect_sheet_eV": {"r²SCAN+rVV10": 1.88, "HSE06+rVV10": 1.52, "rev-vdW-DF2": 2.07, "RPBE": 2.29}}, "agreement": {"barrier_from_above": "The 4 functionals span 0.61 eV (21% of r²SCAN+rVV10's value), and agree on the sign.", "binding_energy": "The 4 functionals span 0.91 eV (37% of r²SCAN+rVV10's value), and agree on the sign.", "top_over_the_free_atom": "The 4 functionals span 1.52 eV (323% of r²SCAN+rVV10's value), and agree on the sign."}, "rates": {"about": "log₁₀ of the passages a second of an atom at the upper landing, by Arrhenius's law with an assumed, and not calculated, attempt frequency of 10¹³ per second. It leaves out getting away on the far side, and the atom's leaving by easier ways.", "at_100_C": {"r²SCAN+rVV10": -26.6, "HSE06+rVV10": -23.6, "rev-vdW-DF2": -29.3, "RPBE": -31.8, "spread_in_decades": 8.2}, "at_400_C": {"r²SCAN+rVV10": -8.9, "HSE06+rVV10": -7.3, "rev-vdW-DF2": -10.4, "RPBE": -11.9, "spread_in_decades": 4.6}}, "landing_from_above": {"height_A": 2.73, "nearest_neighbours_A": {"Mo": [3.16, 3.22, 3.23]}, "guest_hirshfeld_moment_muB": 0.02, "guest_bader_charge_e": 0.44, "largest_move_of_a_sheet_atom_A": 0.09, "cell_moment_muB": {"r²SCAN+rVV10": 1.0, "HSE06+rVV10": 1.0, "rev-vdW-DF2": 1.0, "RPBE": 1.0}, "highest_filled_and_lowest_empty_level_from_the_upper_vacuum_eV": {"r²SCAN+rVV10": [-5.29, -4.73], "HSE06+rVV10": [-5.66, -4.54]}}, "top_of_the_path": {"height_A": 1.12, "nearest_neighbours_A": {"Mo": [2.43, 2.46, 2.64]}, "guest_hirshfeld_moment_muB": 0.01, "guest_bader_charge_e": 0.16, "sheet_bonds_made": ["Mo–S from 4.14 to 2.69 Å"], "largest_move_of_a_sheet_atom_A": 1.27, "cell_moment_muB": {"r²SCAN+rVV10": 1.0, "HSE06+rVV10": 1.0, "rev-vdW-DF2": 1.0, "RPBE": 1.0}, "highest_filled_and_lowest_empty_level_from_the_upper_vacuum_eV": {"r²SCAN+rVV10": [-5.54, -5.12], "HSE06+rVV10": [-5.86, -4.98]}, "energy_of_bending_the_sheet_alone_eV": 4.31}, "path": {"about": "From above to below, in r²SCAN+rVV10, without the finer mesh. Energies count from the landing from above, and the images' include the smearing's entropy.", "steps": [{"minimum_eV": 0.0, "height_A": 2.73, "nearest_neighbours_A": {"Mo": [3.16, 3.22, 3.23]}}, {"hop": "climbed", "top_eV": 2.89, "images_height_A": [2.73, 2.76, 1.63, 1.42, 1.12, 0.57, 0.01], "images_eV": [0.0, 0.0, 0.69, 1.78, 2.89, 2.78, 2.74], "images_cell_moment_muB": [1.0, 1.0, 1.0, 1.0, 1.0, 1.0, 1.0]}, {"minimum_eV": 2.74, "height_A": 0.01, "nearest_neighbours_A": {"Mo": [2.39, 2.44, 2.52]}}, {"hop": "a copy of another by symmetry", "top_eV": 2.89, "images_height_A": [-0.01, -0.57, -1.12, -1.42, -1.63, -2.76, -2.73], "images_eV": [2.74, 2.78, 2.89, 1.78, 0.69, 0.0, 0.0], "images_cell_moment_muB": [1.0, 1.0, 1.0, 1.0, 1.0, 1.0, 1.0]}, {"minimum_eV": 0.0, "height_A": -2.73, "nearest_neighbours_A": {"Mo": [3.16, 3.22, 3.23]}}], "crosses_this_far_from_the_axis_A": 0.9, "higher_paths_tops_eV": [3.52, 3.52]}, "structures": {"about": "Cartesian positions in Å, from r²SCAN+rVV10, of the guest and of 24 of the sheet's atoms about its way.", "cell": [[14.276, 8.242, 0.0], [-14.276, 8.242, 0.0], [0.0, 0.0, 17.0]], "empty": ["Mo 3.12 -1.80 0.00", "Mo 1.43 0.82 0.00", "S 3.05 0.02 1.55", "S 3.05 0.02 -1.55", "S -4.75 2.74 1.55", "Mo 4.71 0.92 0.00", "Mo -1.43 0.82 0.00", "Mo -3.15 3.62 0.00", "S -1.54 2.63 1.55", "S -1.54 2.63 -1.55", "Mo 0.00 3.60 0.00", "S 1.54 2.63 1.55", "S 1.54 2.63 -1.55", "Mo 3.15 3.62 0.00", "Mo -1.56 -4.54 0.00", "Mo -3.12 -1.80 0.00", "S -1.51 -2.65 1.55", "S -1.51 -2.65 -1.55", "Mo 0.00 -1.65 0.00", "S 1.51 -2.65 1.55", "S 1.51 -2.65 -1.55", "Mo -4.71 0.92 0.00", "S -3.05 0.02 1.55", "S -3.05 0.02 -1.55"], "landing_from_above": ["Ga 0.00 0.00 2.72", "Mo 3.15 -1.80 0.00", "Mo 1.50 0.78 -0.03", "S 3.10 0.01 1.56", "S 3.11 0.00 -1.57", "S -4.75 2.74 1.55", "Mo 4.74 0.92 0.00", "Mo -1.50 0.78 -0.03", "Mo -3.16 3.62 0.00", "S -1.55 2.62 1.53", "S -1.55 2.64 -1.55", "Mo 0.00 3.60 0.00", "S 1.55 2.62 1.53", "S 1.55 2.64 -1.55", "Mo 3.16 3.62 0.00", "Mo -1.56 -4.53 0.01", "Mo -3.15 -1.80 0.00", "S -1.52 -2.63 1.55", "S -1.52 -2.64 -1.55", "Mo 0.00 -1.61 0.00", "S 1.52 -2.63 1.55", "S 1.52 -2.64 -1.55", "Mo -4.74 0.92 0.00", "S -3.10 0.01 1.56", "S -3.11 0.00 -1.57"], "top_of_the_path": ["Ga -0.45 0.65 1.20", "Mo 3.23 -1.83 0.06", "Mo 1.75 0.79 0.11", "S 3.29 -0.03 1.65", "S 3.18 -0.06 -1.55", "S -4.57 2.61 1.48", "Mo 4.82 0.87 0.00", "Mo -2.56 1.34 0.22", "Mo -3.05 3.89 0.00", "S -1.50 2.96 1.74", "S -1.56 2.74 -1.50", "Mo 0.08 3.64 0.06", "S 1.68 2.71 1.61", "S 1.58 2.59 -1.50", "Mo 3.19 3.62 -0.01", "Mo -1.55 -4.50 0.01", "Mo -3.22 -1.86 0.02", "S -1.53 -2.64 1.58", "S -1.45 -2.56 -1.46", "Mo 0.18 -1.68 0.13", "S 1.63 -2.71 1.64", "S 1.59 -2.61 -1.51", "Mo -5.02 0.69 -0.03", "S -3.54 -0.22 1.70", "S -3.30 -0.07 -1.55"]}, "run_times": ["relaxation with r²SCAN+rVV10 in our DFT code (3 atoms): 6 s on 8 vCPUs (AMD EPYC).", "starting structures, relaxed by the learned potential PET-MAD-S 1.6 (79 atoms): 47 s on 4 vCPUs (AMD EPYC).", "r²SCAN+rVV10 relaxations in our DFT code, with searches for lower electronic states, 19 runs (79 to 80 atoms): 88 to 601 s each on 16 vCPUs (AMD EPYC).", "a search for resting places and paths, by the learned potential PET-MAD-S 1.6 (80 atoms): 1,264 s on 8 vCPUs (AMD EPYC).", "r²SCAN+rVV10 climbing elastic band in our DFT code, with a search for lower electronic states at its top, 3 runs (80 atoms): 1,245 to 2,915 s each on 16 vCPUs (AMD EPYC).", "single points in our DFT code, with searches for lower electronic states, by r²SCAN+rVV10, rev-vdW-DF2, RPBE, 4 runs (1 to 80 atoms): 363 to 580 s each on 16 vCPUs (AMD EPYC).", "HSE06+rVV10 single point in our DFT code, started from r²SCAN+rVV10's, with searches for lower electronic states, 3 runs (1 to 80 atoms): 32 to 58 s each on one H200.", "single points in our DFT code, with searches for lower electronic states, by r²SCAN+rVV10 (79 atoms): 187 s on 16 vCPUs (AMD EPYC).", "HSE06+rVV10 single point in our DFT code, started from r²SCAN+rVV10's, with searches for lower electronic states (79 atoms): 34 s on one H100.", "r²SCAN+rVV10 relaxation of the solid metal in our DFT code (4 atoms): 25 s on 8 vCPUs (AMD EPYC)."]}